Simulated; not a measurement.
{"material": "amorphous Tm₀.₉Nb₀.₁O₁.₆ on Ge", "family": "amorphous insulators on silicon, germanium and other cubic channels", "design": {"channel": "Ge", "host": "Tm", "guest": "Nb", "share": 0.1, "nitrogen": 0}, "what": "one periodic stack of amorphous Tm₀.₉Nb₀.₁O₁.₆ and Ge(001), with two interfaces", "formula": "Nb5Tm41Ge88O90", "method": "A stack is periodic, with two abrupt interfaces on Ge(001), and has no native oxide, interlayer, hydrogen or fixed charge. The insulator has just enough extra anions to take the electrons of the faces' cut bonds. The insulator was melted and quenched between the faces by the learned potential PET-MAD, with every mass set to 25 u, under restraints that keep the channel whole, its back bonds free of anions, the anions apart and the film unpolarised. Then r²SCAN relaxed it for up to about eight steps at one k-point, with the channel's inner planes held, and lined up the two sides by the potentials at their atoms. The insulator's edges are medians over 6 cells of the glass alone, which PET-MAD quenched and r²SCAN relaxed. They are from PBE0 with 1/ε∞ of exact exchange, in one snapshot of PET-MAD's zero-point and 300 K vibrations. The channel's edges are HSE06's at r²SCAN's lattice, with the valence edge raised as spin–orbit coupling raises r²SCAN's. The code is our DFT code, but for the channel's lattice and spin–orbit shift and the glass's ε∞, which are VASP's.", "check_against_measurements": {"summary": "This method failed its check, against internal photoemission from one group on 12 channels and photoemission from seven groups on silicon. Between channels, a change in the insulator's conduction edge over the channel's valence edge was 0.68 eV off (root mean square), where 0.5 was allowed and predicting no change gives 0.70. A change of insulator was 0.69 eV off for electrons, against 0.64, and 0.87 for holes, against 0.92. Without silica, both were about twice as far off as predicting no change. Against internal photoemission, the conduction edges of insulators other than silica lay 0.5 eV too low on silicon, on average, and 0.5 eV too high on germanium. Barriers for holes were 0.7 eV too high on average, and Al₂O₃'s and HfO₂'s on silicon 0.9 to 2.3 eV too high. Nine of the alloy channels weren't compared, SiGe among them. The channel's gap, which the barrier for electrons subtracts, is unchecked, as are the density, the permittivity and the bonds.", "properties": {}}, "known_limit": "Where our DFT code holds a lanthanide's 4f shell in the core, it uses pslibrary's PAW files with an added f projector. That projector was set by agreement with VASP, so a repeat in VASP isn't wholly independent.", "caveats": ["The potential feels no long-range field, and it sets where the ions near the interface end up, and so the interface's dipole. Melting eight pairs again in r²SCAN moved their mean barriers by up to 0.7 eV, and the standard errors leave that out.", "A stack has a gap if r²SCAN gives it over 0.3 eV at its one k-point. The others are averaged in, and the mean is unsound if they are the majority.", "The learned potential treated Tm as Lu. DFT has Tm with its 4f shell in the core, so the edges leave out any 4f levels.", "By our own rule, a cell is partly crystallised if its cations' strongest Bragg peak is over half a perfect crystal's. Glassy ones have 0.15 to 0.4 of it, and some lie between.", "The hybrid's gaps of these glasses can miss those of real films by about 2 eV either way. Silica's is 9.9 eV against a measured 8.9 (Afanas'ev and Stesmans, 2000)."], "this_stack": {"electron_barrier_ev": 2.703, "hole_barrier_ev": 2.31, "r2scan_gap_at_one_k_point_ev": 0.485}, "mean_of_all_stacks": {"electron_barrier_ev": 2.517, "hole_barrier_ev": 2.496, "percent_with_a_gap": 90.0}, "partly_crystallised": false, "strongest_bragg_peak_of_the_cations": 0.268, "mean_atom_of_the_channel_faces": {"bonds_to_insulator_anions": 2.0, "bonds_to_insulator_cations": 0.0, "bonds_along_the_face": 0.0, "share_with_under_four_bonds": 0.062}, "largest_force_left_ev_angstrom": 0.153, "quench_ps": 13.8, "structure_from_learned_potential": {"lattice_angstrom": [[11.361, 0.0, 0.0], [0.0, 11.361, 0.0], [0.0, 0.0, 30.608]], "sites_fractional": [["Ge", 0.9937, 0.0054, 0.447], ["Ge", 0.1955, 0.2129, 0.478], ["Ge", 0.9674, 0.4692, 0.4596], ["Ge", 0.2816, 0.7584, 0.4683], ["Ge", 0.4792, 0.9871, 0.4698], ["Ge", 0.7527, 0.251, 0.4735], ["Ge", 0.4606, 0.4848, 0.468], ["Ge", 0.7697, 0.7948, 0.4577], ["Ge", 0.1235, 0.3625, 0.4185], ["Ge", 0.3575, 0.1284, 0.4235], ["Ge", 0.1338, 0.8649, 0.4179], ["Ge", 0.3749, 0.6234, 0.4158], ["Ge", 0.6176, 0.3699, 0.4253], ["Ge", 0.8591, 0.1423, 0.4133], ["Ge", 0.6144, 0.8889, 0.4152], ["Ge", 0.865, 0.624, 0.4175], ["Ge", 0.9992, 0.2512, 0.3692], ["Ge", 0.2517, 0.9987, 0.3722], ["Ge", 0.0006, 0.7438, 0.3724], ["Ge", 0.2456, 0.4971, 0.3722], ["Ge", 0.4958, 0.2462, 0.3753], ["Ge", 0.7478, 0.0031, 0.3695], ["Ge", 0.5005, 0.7493, 0.371], ["Ge", 0.7376, 0.4958, 0.3735], ["Ge", 0.125, 0.125, 0.3248], ["Ge", 0.375, 0.375, 0.3248], ["Ge", 0.125, 0.625, 0.3248], ["Ge", 0.375, 0.875, 0.3248], ["Ge", 0.625, 0.125, 0.3248], ["Ge", 0.875, 0.375, 0.3248], ["Ge", 0.625, 0.625, 0.3248], ["Ge", 0.875, 0.875, 0.3248], ["Ge", 0.0, 0.0, 0.2784], ["Ge", 0.25, 0.25, 0.2784], ["Ge", 0.0, 0.5, 0.2784], ["Ge", 0.25, 0.75, 0.2784], ["Ge", 0.5, 0.0, 0.2784], ["Ge", 0.75, 0.25, 0.2784], ["Ge", 0.5, 0.5, 0.2784], ["Ge", 0.75, 0.75, 0.2784], ["Ge", 0.125, 0.375, 0.232], ["Ge", 0.375, 0.125, 0.232], ["Ge", 0.125, 0.875, 0.232], ["Ge", 0.375, 0.625, 0.232], ["Ge", 0.625, 0.375, 0.232], ["Ge", 0.875, 0.125, 0.232], ["Ge", 0.625, 0.875, 0.232], ["Ge", 0.875, 0.625, 0.232], ["Ge", 0.0, 0.25, 0.1856], ["Ge", 0.25, 0.0, 0.1856], ["Ge", 0.0, 0.75, 0.1856], ["Ge", 0.25, 0.5, 0.1856], ["Ge", 0.5, 0.25, 0.1856], ["Ge", 0.75, 0.0, 0.1856], ["Ge", 0.5, 0.75, 0.1856], ["Ge", 0.75, 0.5, 0.1856], ["Ge", 0.125, 0.125, 0.1392], ["Ge", 0.375, 0.375, 0.1392], ["Ge", 0.125, 0.625, 0.1392], ["Ge", 0.375, 0.875, 0.1392], ["Ge", 0.625, 0.125, 0.1392], ["Ge", 0.875, 0.375, 0.1392], ["Ge", 0.625, 0.625, 0.1392], ["Ge", 0.875, 0.875, 0.1392], ["Ge", 0.0009, 0.0015, 0.094], ["Ge", 0.2508, 0.2494, 0.0886], ["Ge", 0.0068, 0.4928, 0.0887], ["Ge", 0.2533, 0.7483, 0.0926], ["Ge", 0.5021, 0.9994, 0.0893], ["Ge", 0.7545, 0.2446, 0.0904], ["Ge", 0.5035, 0.4963, 0.0933], ["Ge", 0.7558, 0.7443, 0.0948], ["Ge", 0.1337, 0.3737, 0.0355], ["Ge", 0.3723, 0.12, 0.04], ["Ge", 0.1274, 0.878, 0.0502], ["Ge", 0.3884, 0.6307, 0.0476], ["Ge", 0.6217, 0.3653, 0.0461], ["Ge", 0.8907, 0.1266, 0.0436], ["Ge", 0.6424, 0.8718, 0.0484], ["Ge", 0.8759, 0.6222, 0.0467], ["Ge", 0.0289, 0.216, 0.9877], ["Ge", 0.2318, 0.9978, 0.9966], ["Ge", 0.9965, 0.7621, 0.0046], ["Ge", 0.2948, 0.4954, 0.9967], ["Ge", 0.482, 0.2658, 0.9937], ["Ge", 0.789, 0.9738, 0.0029], ["Ge", 0.5342, 0.7362, 0.0006], ["Ge", 0.7318, 0.5087, 0.0043], ["O", 0.1198, 0.2979, 0.521], ["O", 0.8755, 0.1132, 0.7809], ["Tm", 0.3733, 0.9113, 0.7279], ["Tm", 0.3394, 0.2262, 0.8129], ["O", 0.7545, 0.3083, 0.7424], ["O", 0.6559, 0.6194, 0.5742], ["O", 0.8756, 0.913, 0.4726], ["O", 0.1883, 0.5694, 0.7731], ["Tm", 0.5444, 0.7482, 0.5439], ["O", 0.19, 0.3342, 0.9275], ["O", 0.0987, 0.8787, 0.8915], ["Tm", 0.1623, 0.3947, 0.7391], ["O", 0.728, 0.6649, 0.7114], ["O", 0.7073, 0.5631, 0.7906], ["O", 0.3221, 0.6102, 0.6856], ["O", 0.9578, 0.6613, 0.7372], ["O", 0.039, 0.0606, 0.6269], ["O", 0.8745, 0.356, 0.4843], ["O", 0.4383, 0.3231, 0.8688], ["O", 0.1949, 0.8507, 0.725], ["Tm", 0.828, 0.5226, 0.7377], ["O", 0.1964, 0.3575, 0.8419], ["Tm", 0.7249, 0.2925, 0.6658], ["O", 0.5503, 0.3172, 0.5626], ["Tm", 0.2363, 0.5004, 0.6344], ["O", 0.1149, 0.55, 0.5861], ["O", 0.0864, 0.2155, 0.7376], ["Tm", 0.3825, 0.1757, 0.6652], ["O", 0.4278, 0.7961, 0.7809], ["O", 0.0152, 0.5478, 0.5049], ["O", 0.6798, 0.2749, 0.8672], ["O", 0.9754, 0.3796, 0.8645], ["Tm", 0.1086, 0.2118, 0.6584], ["Tm", 0.5951, 0.1568, 0.7423], ["O", 0.7157, 0.0209, 0.9572], ["O", 0.1433, 0.1247, 0.8624], ["O", 0.2894, 0.1412, 0.5176], ["O", 0.5265, 0.2512, 0.7978], ["O", 0.894, 0.8661, 0.9779], ["O", 0.4084, 0.0948, 0.8613], ["O", 0.0631, 0.71, 0.9557], ["O", 0.2286, 0.6793, 0.5132], ["O", 0.5865, 0.7804, 0.8563], ["O", 0.7038, 0.1029, 0.685], ["Tm", 0.955, 0.4943, 0.6305], ["Tm", 0.5124, 0.493, 0.5804], ["O", 0.3748, 0.6556, 0.5944], ["O", 0.971, 0.3993, 0.7679], ["Tm", 0.7583, 0.9872, 0.8142], ["O", 0.6137, 0.6007, 0.9813], ["O", 0.3995, 0.3897, 0.9721], ["Nb", 0.91, 0.2457, 0.7474], ["O", 0.2511, 0.1734, 0.6099], ["Tm", 0.0676, 0.5278, 0.8288], ["Tm", 0.5811, 0.6327, 0.9078], ["Tm", 0.8573, 0.0383, 0.6508], ["O", 0.9701, 0.2424, 0.9334], ["Tm", 0.6403, 0.1477, 0.5669], ["Tm", 0.23, 0.7528, 0.9194], ["O", 0.4081, 0.8468, 0.4906], ["Tm", 0.1142, 0.0171, 0.7458], ["O", 0.3305, 0.3444, 0.7594], ["Tm", 0.1918, 0.4799, 0.5282], ["O", 0.1313, 0.1018, 0.9719], ["O", 0.867, 0.6588, 0.6177], ["O", 0.9097, 0.2149, 0.6863], ["O", 0.977, 0.9509, 0.7024], ["Tm", 0.435, 0.445, 0.7121], ["Tm", 0.9232, 0.2846, 0.5589], ["Tm", 0.5923, 0.9622, 0.6517], ["Tm", 0.6724, 0.8903, 0.9114], ["O", 0.2809, 0.0295, 0.7908], ["O", 0.0946, 0.4943, 0.6838], ["Nb", 0.0944, 0.2731, 0.8866], ["O", 0.9545, 0.7848, 0.5502], ["O", 0.2323, 0.07, 0.6916], ["Tm", 0.8087, 0.3804, 0.8985], ["Tm", 0.8396, 0.6255, 0.5513], ["O", 0.7572, 0.8181, 0.7819], ["Tm", 0.8552, 0.8113, 0.7223], ["O", 0.5626, 0.0315, 0.5145], ["O", 0.728, 0.9895, 0.594], ["O", 0.4999, 0.5761, 0.5135], ["O", 0.279, 0.3476, 0.6759], ["O", 0.4772, 0.0514, 0.7029], ["O", 0.7583, 0.8684, 0.6662], ["Tm", 0.7681, 0.6911, 0.8392], ["Tm", 0.4739, 0.9286, 0.8314], ["O", 0.5355, 0.296, 0.6906], ["Tm", 0.158, 0.9188, 0.6516], ["O", 0.7974, 0.4354, 0.9616], ["O", 0.4979, 0.1171, 0.6116], ["Tm", 0.121, 0.7388, 0.5725], ["O", 0.8091, 0.4572, 0.673], ["O", 0.9465, 0.6517, 0.8539], ["O", 0.5196, 0.7886, 0.9462], ["O", 0.755, 0.7169, 0.9141], ["O", 0.5906, 0.9995, 0.7817], ["O", 0.1813, 0.9123, 0.5803], ["Tm", 0.3129, 0.4541, 0.8937], ["Nb", 0.542, 0.1873, 0.8817], ["Tm", 0.8482, 0.9314, 0.5445], ["O", 0.3275, 0.4197, 0.58], ["O", 0.1202, 0.7353, 0.6445], ["O", 0.5315, 0.5607, 0.6519], ["O", 0.2813, 0.8966, 0.9588], ["O", 0.3017, 0.8417, 0.8549], ["O", 0.7814, 0.2245, 0.6044], ["Nb", 0.4216, 0.7167, 0.6491], ["O", 0.4511, 0.5584, 0.8609], ["Tm", 0.3755, 0.2426, 0.5646], ["O", 0.8249, 0.8903, 0.8669], ["Tm", 0.131, 0.0786, 0.5612], ["O", 0.9415, 0.0887, 0.5455], ["Tm", 0.3403, 0.6466, 0.8107], ["Tm", 0.9375, 0.7808, 0.9062], ["Tm", 0.5938, 0.7077, 0.7575], ["O", 0.0372, 0.3243, 0.6119], ["O", 0.5527, 0.7998, 0.6123], ["O", 0.2942, 0.582, 0.948], ["O", 0.0681, 0.9234, 0.8057], ["Tm", 0.5739, 0.4363, 0.8233], ["O", 0.5302, 0.2032, 0.9429], ["O", 0.522, 0.7909, 0.6982], ["O", 0.7192, 0.779, 0.5131], ["Tm", 0.6986, 0.6826, 0.6433], ["O", 0.3456, 0.8626, 0.6557], ["O", 0.2113, 0.6028, 0.8647], ["O", 0.6234, 0.0336, 0.8675], ["Nb", 0.1775, 0.9592, 0.8459], ["O", 0.8608, 0.4533, 0.5715], ["O", 0.3409, 0.4009, 0.4879], ["O", 0.4786, 0.5506, 0.7694], ["O", 0.0993, 0.0798, 0.4811], ["Tm", 0.1315, 0.6746, 0.7121], ["O", 0.6945, 0.5136, 0.8734]]}, "structure_after_r2scan": {"lattice_angstrom": [[11.361, 0.0, 0.0], [0.0, 11.361, 0.0], [0.0, 0.0, 30.608]], "sites_fractional": [["Ge", 0.9908, 0.0083, 0.4482], ["Ge", 0.1858, 0.2195, 0.4813], ["Ge", 0.9669, 0.4682, 0.4622], ["Ge", 0.2772, 0.7613, 0.469], ["Ge", 0.4792, 0.9864, 0.4718], ["Ge", 0.7542, 0.2503, 0.4751], ["Ge", 0.4601, 0.4867, 0.4688], ["Ge", 0.7667, 0.7968, 0.4592], ["Ge", 0.1233, 0.3639, 0.4179], ["Ge", 0.3684, 0.122, 0.4202], ["Ge", 0.1305, 0.8678, 0.4195], ["Ge", 0.3745, 0.6259, 0.4171], ["Ge", 0.6184, 0.3717, 0.4269], ["Ge", 0.8588, 0.1431, 0.4139], ["Ge", 0.6136, 0.8887, 0.4144], ["Ge", 0.8654, 0.6246, 0.4178], ["Ge", 0.9986, 0.2497, 0.3694], ["Ge", 0.2487, 0.9974, 0.3722], ["Ge", 0.0014, 0.7452, 0.3728], ["Ge", 0.2477, 0.4988, 0.3725], ["Ge", 0.4997, 0.2507, 0.3749], ["Ge", 0.7484, 0.004, 0.3697], ["Ge", 0.4988, 0.7493, 0.3709], ["Ge", 0.737, 0.4953, 0.374], ["Ge", 0.125, 0.125, 0.3248], ["Ge", 0.375, 0.375, 0.3248], ["Ge", 0.125, 0.625, 0.3248], ["Ge", 0.375, 0.875, 0.3248], ["Ge", 0.625, 0.125, 0.3248], ["Ge", 0.875, 0.375, 0.3248], ["Ge", 0.625, 0.625, 0.3248], ["Ge", 0.875, 0.875, 0.3248], ["Ge", 0.0, 0.0, 0.2784], ["Ge", 0.25, 0.25, 0.2784], ["Ge", 0.0, 0.5, 0.2784], ["Ge", 0.25, 0.75, 0.2784], ["Ge", 0.5, 0.0, 0.2784], ["Ge", 0.75, 0.25, 0.2784], ["Ge", 0.5, 0.5, 0.2784], ["Ge", 0.75, 0.75, 0.2784], ["Ge", 0.125, 0.375, 0.232], ["Ge", 0.375, 0.125, 0.232], ["Ge", 0.125, 0.875, 0.232], ["Ge", 0.375, 0.625, 0.232], ["Ge", 0.625, 0.375, 0.232], ["Ge", 0.875, 0.125, 0.232], ["Ge", 0.625, 0.875, 0.232], ["Ge", 0.875, 0.625, 0.232], ["Ge", 0.0, 0.25, 0.1856], ["Ge", 0.25, 0.0, 0.1856], ["Ge", 0.0, 0.75, 0.1856], ["Ge", 0.25, 0.5, 0.1856], ["Ge", 0.5, 0.25, 0.1856], ["Ge", 0.75, 0.0, 0.1856], ["Ge", 0.5, 0.75, 0.1856], ["Ge", 0.75, 0.5, 0.1856], ["Ge", 0.125, 0.125, 0.1392], ["Ge", 0.375, 0.375, 0.1392], ["Ge", 0.125, 0.625, 0.1392], ["Ge", 0.375, 0.875, 0.1392], ["Ge", 0.625, 0.125, 0.1392], ["Ge", 0.875, 0.375, 0.1392], ["Ge", 0.625, 0.625, 0.1392], ["Ge", 0.875, 0.875, 0.1392], ["Ge", 0.9996, 0.0032, 0.095], ["Ge", 0.2509, 0.2507, 0.089], ["Ge", 0.0053, 0.4944, 0.0896], ["Ge", 0.2518, 0.7494, 0.0942], ["Ge", 0.5015, 0.0011, 0.0905], ["Ge", 0.7525, 0.2474, 0.0916], ["Ge", 0.5017, 0.4979, 0.0939], ["Ge", 0.7543, 0.7461, 0.0956], ["Ge", 0.1337, 0.3772, 0.0363], ["Ge", 0.3752, 0.1236, 0.0407], ["Ge", 0.1285, 0.8808, 0.0521], ["Ge", 0.3862, 0.6341, 0.0489], ["Ge", 0.6216, 0.3692, 0.0469], ["Ge", 0.8886, 0.1301, 0.0451], ["Ge", 0.6409, 0.875, 0.0494], ["Ge", 0.876, 0.6257, 0.0476], ["Ge", 0.0285, 0.2199, 0.991], ["Ge", 0.2322, 0.0024, 0.9998], ["Ge", 0.9977, 0.7662, 0.0071], ["Ge", 0.2951, 0.4987, 0.9984], ["Ge", 0.4848, 0.2692, 0.9943], ["Ge", 0.7887, 0.9773, 0.0053], ["Ge", 0.5315, 0.7398, 0.003], ["Ge", 0.7289, 0.5155, 0.0065], ["O", 0.1175, 0.3044, 0.5242], ["O", 0.8734, 0.122, 0.7848], ["Tm", 0.3661, 0.9096, 0.7273], ["Tm", 0.3329, 0.2301, 0.8172], ["O", 0.7502, 0.317, 0.7447], ["O", 0.6516, 0.6262, 0.5755], ["O", 0.8676, 0.9191, 0.4719], ["O", 0.1882, 0.5739, 0.7755], ["Tm", 0.5324, 0.7524, 0.5473], ["O", 0.1887, 0.3431, 0.9308], ["O", 0.0996, 0.8852, 0.8953], ["Tm", 0.16, 0.3958, 0.7438], ["O", 0.7291, 0.673, 0.7134], ["O", 0.7035, 0.5706, 0.7923], ["O", 0.3108, 0.5992, 0.6812], ["O", 0.9574, 0.6651, 0.7416], ["O", 0.0345, 0.0702, 0.6275], ["O", 0.8761, 0.3554, 0.4867], ["O", 0.4342, 0.3312, 0.8713], ["O", 0.1855, 0.852, 0.729], ["Tm", 0.8255, 0.5272, 0.74], ["O", 0.193, 0.3649, 0.8449], ["Tm", 0.7207, 0.3014, 0.6681], ["O", 0.5503, 0.3205, 0.5618], ["Tm", 0.2196, 0.472, 0.6356], ["O", 0.118, 0.5579, 0.5878], ["O", 0.0825, 0.2182, 0.7422], ["Tm", 0.3774, 0.1761, 0.6665], ["O", 0.4248, 0.8026, 0.7821], ["O", 0.017, 0.5471, 0.5065], ["O", 0.6809, 0.2853, 0.8684], ["O", 0.9754, 0.3899, 0.8683], ["Tm", 0.1023, 0.2144, 0.6632], ["Tm", 0.5899, 0.1603, 0.7442], ["O", 0.7175, 0.0275, 0.9599], ["O", 0.1453, 0.1333, 0.8662], ["O", 0.2887, 0.1445, 0.5154], ["O", 0.5259, 0.2457, 0.8047], ["O", 0.8948, 0.8707, 0.9818], ["O", 0.4069, 0.0998, 0.8649], ["O", 0.0628, 0.7144, 0.9585], ["O", 0.2239, 0.6864, 0.5146], ["O", 0.5839, 0.7878, 0.8587], ["O", 0.7, 0.1125, 0.6872], ["Tm", 0.9503, 0.511, 0.6336], ["Tm", 0.5126, 0.4957, 0.5815], ["O", 0.3913, 0.6661, 0.5899], ["O", 0.968, 0.4049, 0.7725], ["Tm", 0.7572, 0.9939, 0.8167], ["O", 0.6087, 0.605, 0.9842], ["O", 0.3992, 0.3931, 0.9756], ["Nb", 0.9064, 0.2529, 0.7508], ["O", 0.2491, 0.178, 0.6106], ["Tm", 0.0632, 0.5372, 0.8308], ["Tm", 0.5773, 0.6408, 0.9097], ["Tm", 0.8529, 0.0476, 0.6526], ["O", 0.9706, 0.2499, 0.9376], ["Tm", 0.6434, 0.1545, 0.5687], ["Tm", 0.2303, 0.7584, 0.9208], ["O", 0.402, 0.8517, 0.491], ["Tm", 0.1096, 0.0218, 0.7498], ["O", 0.3329, 0.3523, 0.7645], ["Tm", 0.1955, 0.489, 0.5295], ["O", 0.1294, 0.1056, 0.9765], ["O", 0.8614, 0.6697, 0.6163], ["O", 0.9079, 0.2253, 0.689], ["O", 0.9743, 0.9635, 0.7042], ["Tm", 0.4286, 0.4516, 0.7137], ["Tm", 0.9303, 0.2934, 0.5635], ["Tm", 0.5911, 0.9683, 0.6528], ["Tm", 0.6675, 0.8991, 0.9136], ["O", 0.2787, 0.0328, 0.795], ["O", 0.0856, 0.4925, 0.6884], ["Nb", 0.093, 0.2817, 0.89], ["O", 0.947, 0.7896, 0.5474], ["O", 0.2276, 0.0697, 0.6941], ["Tm", 0.8064, 0.393, 0.8997], ["Tm", 0.8312, 0.6299, 0.551], ["O", 0.7581, 0.8237, 0.7844], ["Tm", 0.8572, 0.8171, 0.7244], ["O", 0.5582, 0.0309, 0.5171], ["O", 0.7266, 0.9964, 0.5962], ["O", 0.4993, 0.5768, 0.5139], ["O", 0.2697, 0.3372, 0.6824], ["O", 0.4733, 0.0513, 0.704], ["O", 0.7549, 0.8764, 0.6693], ["Tm", 0.7658, 0.6984, 0.8411], ["Tm", 0.4701, 0.9361, 0.8322], ["O", 0.5282, 0.3004, 0.6932], ["Tm", 0.1437, 0.9214, 0.6551], ["O", 0.7933, 0.4429, 0.9637], ["O", 0.4976, 0.1242, 0.6123], ["Tm", 0.1082, 0.7438, 0.5751], ["O", 0.803, 0.4684, 0.674], ["O", 0.9428, 0.6582, 0.8583], ["O", 0.5149, 0.7945, 0.9494], ["O", 0.7509, 0.725, 0.9172], ["O", 0.5907, 0.0027, 0.7829], ["O", 0.1748, 0.914, 0.5837], ["Tm", 0.3101, 0.4616, 0.8951], ["Nb", 0.5419, 0.1964, 0.8809], ["Tm", 0.8415, 0.9374, 0.5444], ["O", 0.3291, 0.4202, 0.5809], ["O", 0.0908, 0.7427, 0.6483], ["O", 0.5276, 0.5637, 0.653], ["O", 0.2807, 0.9011, 0.9621], ["O", 0.301, 0.8468, 0.8582], ["O", 0.7843, 0.2298, 0.6075], ["Nb", 0.4178, 0.7136, 0.6487], ["O", 0.4489, 0.5653, 0.862], ["Tm", 0.3765, 0.2416, 0.5645], ["O", 0.8219, 0.8977, 0.8703], ["Tm", 0.1278, 0.0794, 0.5635], ["O", 0.9374, 0.0944, 0.5466], ["Tm", 0.3377, 0.6541, 0.8122], ["Tm", 0.9348, 0.7895, 0.9093], ["Tm", 0.5925, 0.7161, 0.7586], ["O", 0.0488, 0.3413, 0.6162], ["O", 0.5509, 0.8078, 0.6149], ["O", 0.2975, 0.5873, 0.9506], ["O", 0.063, 0.9348, 0.8108], ["Tm", 0.5706, 0.4445, 0.8244], ["O", 0.5344, 0.2124, 0.9434], ["O", 0.5129, 0.7875, 0.6982], ["O", 0.7127, 0.7824, 0.5134], ["Tm", 0.6951, 0.6904, 0.6452], ["O", 0.3276, 0.8498, 0.6579], ["O", 0.2085, 0.6104, 0.867], ["O", 0.6226, 0.0416, 0.869], ["Nb", 0.1771, 0.9673, 0.8493], ["O", 0.8622, 0.4599, 0.5742], ["O", 0.3365, 0.4052, 0.4869], ["O", 0.4761, 0.5582, 0.7704], ["O", 0.0946, 0.0842, 0.4825], ["Tm", 0.1292, 0.674, 0.7132], ["O", 0.6896, 0.5228, 0.8747]]}, "definitions": "The barrier for holes is the channel's valence edge less the insulator's, and that for electrons is the insulator's conduction edge less the channel's. By our own rule, the glass's valence edge passes over one filled level for every 20 anions, which in oxides usually puts it 0.2 to 0.7 eV under the highest, and with nitrogen can put it further. Its conduction edge passes over up to as many empty levels that are spread over fewer than ten atoms.", "run_times": ["r²SCAN and HSE06 on the channel's crystal in our DFT code (8 atoms): 44 s on 16 vCPUs (Intel Xeon).", "melt, quench and vibrations of the glass with PET-MAD, 6 runs (99 atoms): 1,556 to 1,687 s each on 4 vCPUs (AMD EPYC).", "r²SCAN relaxation of the glass in our DFT code, 6 runs (99 atoms): 271 to 730 s each on 16 vCPUs (AMD EPYC, Intel Xeon).", "levels of the glass in our DFT code, once with HSE06 and twice with dielectric-dependent PBE0, 6 runs (99 atoms): 265 to 635 s each on 16 vCPUs (AMD EPYC, Intel Xeon).", "melt and quench of the insulator on the channel with PET-MAD, 10 runs (224 atoms): 965 to 1,758 s each on 16 vCPUs (AMD EPYC).", "r²SCAN relaxation of the stack in our DFT code, 10 runs (224 atoms): 332 to 953 s each on 16 vCPUs (AMD EPYC, Intel Xeon)."]}